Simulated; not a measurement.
{"formula": "C19H12Cl2N2O4", "space_group": "P-1", "property": "Bader charges", "method": {"name": "r²SCAN+rVV10, with Bader's analysis of the density", "program": "our DFT code", "known_error": "In our tests on over 100 crystals, our DFT code's and VASP's mean charges of an element differed by 0.01 e in the median, and by about 0.3 e at most, in perchlorates, where our DFT code's match a calculation with all the electrons."}, "notes": ["Sites are numbered by element in the order of the structure's list, and are given only where an element's atoms differ by 0.05 e or more.", "A Bader charge is not an oxidation state: in a salt it's usually smaller, and in an alloy it also counts how the atoms share the space.", "Our own script averages the atoms' charges, and gives any maximum of the density on a bond between two like atoms of a non-metal or metalloid to those atoms."], "caution": "The crystal's structure or ground state is in some doubt; see the notes after the results.", "structure": {"cell": {"a": 5.273, "b": 7.727, "c": 22.459, "alpha": 88.9, "beta": 84.81, "gamma": 67.03}, "sites": [["C", "2i", 0.0215, 0.1008, 0.14], ["C", "2i", 0.0274, 0.0911, 0.3516], ["C", "2i", 0.0408, 0.6929, 0.9441], ["C", "2i", 0.0712, 0.2456, 0.1092], ["C", "2i", 0.0654, 0.8501, 0.4238], ["C", "2i", 0.125, 0.3315, 0.7076], ["C", "2i", 0.2151, 0.0638, 0.5579], ["C", "2i", 0.1472, 0.9819, 0.8841], ["C", "2i", 0.1917, 0.4552, 0.6703], ["C", "2i", 0.1869, 0.9259, 0.3789], ["C", "2i", 0.2003, 0.3061, 0.7663], ["C", "2i", 0.2048, 0.7751, 0.9674], ["C", "2i", 0.2157, 0.123, 0.8519], ["C", "2i", 0.2527, 0.8222, 0.6297], ["C", "2i", 0.2589, 0.918, 0.938], ["C", "2i", 0.3737, 0.8986, 0.5846], ["C", "2i", 0.3343, 0.5558, 0.6913], ["C", "2i", 0.339, 0.4107, 0.788], ["C", "2i", 0.4019, 0.5354, 0.7505], ["H", "2i", -0.003, 0.4196, 0.0329], ["H", "2i", 0.0153, 0.2512, 0.6917], ["H", "2i", 0.1216, 0.1496, 0.3161], ["H", "2i", 0.0548, 0.9451, 0.2069], ["H", "2i", 0.1371, 0.4731, 0.6245], ["H", "2i", 0.1961, 0.3099, 0.128], ["H", "2i", 0.3081, 0.1271, 0.5238], ["H", "2i", 0.3517, 0.1755, 0.8726], ["H", "2i", 0.4047, 0.8563, 0.3647], ["H", "2i", 0.3869, 0.9798, 0.9566], ["H", "2i", 0.3946, 0.3997, 0.8336], ["H", "2i", 0.5932, 0.8278, 0.5719], ["O", "2i", 0.1292, 0.0436, 0.1913], ["O", "2i", 0.2548, 0.5929, 0.0513], ["O", "2i", 0.4315, 0.6643, 0.6549], ["O", "2i", 0.478, 0.7762, 0.0416], ["N", "2i", 0.1257, 0.177, 0.8003], ["N", "2i", 0.3194, 0.7107, 0.0233], ["Cl", "2i", 0.2643, 0.6434, 0.4579], ["Cl", "2i", 0.4378, 0.3273, 0.2239]], "relaxed_in": "r²SCAN+rVV10", "starting_structure": "a measured one from the Crystallography Open Database"}, "values": {"mean_charges_e": {"C": 0.17, "H": 0.14, "O": -0.86, "N": -0.51, "Cl": -0.24}, "charges_of_unlike_sites_e": {"C1": 0.65, "C2": -0.01, "C3": 0.01, "C4": 0.0, "C5": 0.04, "C6": -0.01, "C7": 0.01, "C8": 0.01, "C9": 0.0, "C10": 0.0, "C11": 0.44, "C12": 0.28, "C13": 0.69, "C14": 0.48, "C15": 0.0, "C16": 0.01, "C17": 0.55, "C18": 0.02, "C19": 0.08, "H1": 0.13, "H2": 0.08, "H3": 0.09, "H4": 0.63, "H5": 0.09, "H6": 0.1, "H7": 0.07, "H8": 0.11, "H9": 0.09, "H10": 0.14, "H11": 0.09, "H12": 0.07, "O1": -1.2, "O2": -0.51, "O3": -1.2, "O4": -0.53, "N1": -1.33, "N2": 0.31}, "mean_basin_volumes_Å3": {"C": 10.1, "H": 5.8, "O": 16.1, "N": 11.3, "Cl": 30.4}}, "ground_state": {"method": "r²SCAN+rVV10", "program": "our DFT code", "energy_above_hull_meV_per_atom": 380, "magnetic_order": "none"}, "notes_on_the_results": {"notes": ["The basins leave out 2% of the cell, where the density is under 0.001 electrons per bohr³.", "The remaining notes are on the crystal's structure and ground state.", "The crystal's relaxation moved far from the starting structure.", "Its volume ends 7% smaller than in the measured structure from which it began. The calculation leaves out thermal and zero-point expansion.", "In our tests on crystals of molecules, so narrow a gap in r²SCAN+rVV10 was typically 25 to 40% narrower than HSE06's, which may itself be too narrow."]}, "run_times": {"this_property": ["Our DFT code, r²SCAN+rVV10 single point with Bader charges (78 atoms, 48 k-points): 93 s on 16 vCPUs (Intel Xeon)."]}}